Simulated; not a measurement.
{"formula": "HfZrTiPd4As4", "space_group": "Pm", "property": "phonon spectrum", "method": {"name": "harmonic phonons by finite displacements in r²SCAN", "program": "The DFT code for the forces and phonopy 4.13 for the interpolation, with our own scripts for the force constants and sums", "known_error": "In our tests on crystals that r²SCAN makes metals without moments, the entropy at 298 K was typically 2% from the measured one and at worst 13% too low (13 crystals), the highest optical frequency at Γ, without any longitudinal shift, typically 4% and at worst 14% (14), and the zone's boundary wasn't tested."}, "notes": ["The force constants are from frozen waves at 8 distinct wavevectors, on a superlattice that is at least 7 Å across.", "The electrons are smeared by 0.15 eV, which weakens any anomaly that comes from the Fermi surface.", "On a superlattice under 10 Å across the displacements may be off by 5% or more, since it has few of the long waves on which they rest.", "The sums over the modes are given whether or not the crystal survives to each temperature, and leave out anharmonicity, thermal expansion and the electrons' part.", "The k-points can move a metal's low modes far: in our tests a denser mesh raised one by half in one metal, and made a large imaginary one real in another.", "An instability that the Fermi surface causes between the calculated wavevectors could be missed, as could a weak one to a uniform strain.", "The Debye temperature is that of a Debye spectrum with the same mean frequency, and can lie far from the usual one, which rests on the sound waves.", "The dispersion's lines are in the reciprocal axes of the conventional cell, and run from Γ up to the wave that doubles the primitive cell. A point with * is interpolated, which is least sure for the lowest branches, and can make a real mode imaginary. On a superlattice under 10 Å across, a low mode with * can be off by half or more, as one was in our test of HfVGe.", "Wavevectors q are in the reciprocal axes of the conventional cell.", "The values leave out spin–orbit coupling."], "caution": "Some of these results are doubtful; see the notes after them.", "structure": {"cell": {"a": 6.504, "b": 3.872, "c": 7.668, "beta": 90.74}, "sites": [["Hf", "1a", 0, 0, 0], ["Zr", "1b", 0.0848, 0.5, 0.3807], ["Ti", "1b", 0.5811, 0.5, 0.5091], ["Pd", "1a", 0.3968, 0, 0.253], ["Pd", "1a", 0.9048, 0, 0.6326], ["Pd", "1b", 0.1773, 0.5, 0.7536], ["Pd", "1b", 0.6891, 0.5, 0.1215], ["As", "1a", 0.3235, 0, 0.5755], ["As", "1a", 0.7895, 0, 0.3206], ["As", "1b", 0.2882, 0.5, 0.0647], ["As", "1b", 0.7578, 0.5, 0.8056]], "relaxed_in": "r²SCAN", "starting_structure": "a calculated one from the Open Quantum Materials Database"}, "values": {"has_imaginary_modes": false, "highest_frequency_cm-1": 282, "optical_frequencies_at_gamma_cm-1": [74, 79, 90, 96, 97, 102, 113, 113, 120, 121, 128, 131, 133, 141, 159, 166, 167, 187, 194, 195, 200, 202, 209, 211, 217, 238, 238, 252, 256, 282], "frequencies_at_zone_boundary_cm-1": {"q = (0, 0, 1/2)": [47, 50, 53, 54, 84, 92, 99, 102, 106, 110, 115, 118, 120, 124, 131, 133, 141, 150, 166, 166, 187, 192, 197, 201, 202, 209, 214, 218, 238, 239, 248, 256, 282], "q = (1/2, 0, 0)": [48, 51, 71, 76, 77, 88, 93, 95, 103, 109, 116, 116, 125, 128, 134, 137, 146, 149, 160, 166, 173, 190, 196, 197, 205, 211, 216, 219, 234, 241, 244, 252, 281], "q = (1/2, 0, 1/2)": [56, 60, 74, 74, 82, 84, 86, 104, 108, 113, 115, 115, 124, 130, 141, 143, 146, 153, 158, 159, 170, 190, 190, 199, 206, 212, 215, 220, 233, 239, 244, 252, 277], "q = (1/2, 1/2, 1/2)": [67, 78, 82, 85, 86, 96, 97, 98, 101, 108, 110, 120, 128, 132, 137, 143, 149, 161, 170, 174, 183, 194, 196, 199, 207, 209, 226, 237, 241, 242, 245, 252, 274], "q = (0, 1/2, 1/2)": [69, 74, 83, 88, 92, 94, 100, 102, 105, 109, 114, 119, 121, 124, 139, 142, 155, 156, 174, 177, 182, 183, 200, 202, 207, 209, 226, 232, 243, 246, 246, 252, 273], "q = (0, 1/2, 0)": [71, 75, 82, 85, 91, 98, 98, 100, 104, 108, 109, 120, 123, 124, 134, 150, 152, 156, 174, 177, 181, 183, 199, 200, 205, 208, 226, 233, 242, 243, 248, 255, 277], "q = (1/2, 1/2, 0)": [74, 76, 81, 83, 86, 92, 96, 99, 103, 107, 113, 120, 122, 130, 131, 149, 154, 159, 169, 179, 181, 194, 195, 199, 206, 207, 226, 237, 240, 243, 246, 255, 277]}, "dispersion_cm-1": {"(ζ, 0, 0)": {"ζ = 0": [0, 0, 0, 74, 79, 90, 96, 97, 102, 113, 113, 120, 121, 128, 131, 133, 141, 159, 166, 167, 187, 194, 195, 200, 202, 209, 211, 217, 238, 238, 252, 256, 282], "ζ = 1/4*": [30, 34, 55, 75, 78, 87, 93, 99, 102, 107, 115, 118, 123, 127, 133, 140, 140, 156, 164, 168, 179, 192, 197, 200, 202, 211, 214, 217, 236, 239, 249, 254, 281], "ζ = 1/2": [48, 51, 71, 76, 77, 88, 93, 95, 103, 109, 116, 116, 125, 128, 134, 137, 146, 149, 160, 166, 173, 190, 196, 197, 205, 211, 216, 219, 234, 241, 244, 252, 281]}, "(0, ζ, 0)": {"ζ = 0": [0, 0, 0, 74, 79, 90, 96, 97, 102, 113, 113, 120, 121, 128, 131, 133, 141, 159, 166, 167, 187, 194, 195, 200, 202, 209, 211, 217, 238, 238, 252, 256, 282], "ζ = 1/4*": [49, 55, 77, 82, 85, 89, 97, 100, 103, 108, 110, 118, 121, 133, 134, 139, 148, 152, 168, 176, 183, 190, 194, 201, 203, 211, 218, 229, 238, 241, 247, 256, 279], "ζ = 1/2": [71, 75, 82, 85, 91, 98, 98, 100, 104, 108, 109, 120, 123, 124, 134, 150, 152, 156, 174, 177, 181, 183, 199, 200, 205, 208, 226, 233, 242, 243, 248, 255, 277]}, "(0, 0, ζ)": {"ζ = 0": [0, 0, 0, 74, 79, 90, 96, 97, 102, 113, 113, 120, 121, 128, 131, 133, 141, 159, 166, 167, 187, 194, 195, 200, 202, 209, 211, 217, 238, 238, 252, 256, 282], "ζ = 1/4*": [26, 27, 54, 67, 73, 87, 97, 99, 106, 114, 114, 119, 122, 126, 130, 133, 141, 155, 166, 166, 187, 193, 196, 200, 202, 209, 213, 217, 238, 238, 250, 256, 282], "ζ = 1/2": [47, 50, 53, 54, 84, 92, 99, 102, 106, 110, 115, 118, 120, 124, 131, 133, 141, 150, 166, 166, 187, 192, 197, 201, 202, 209, 214, 218, 238, 239, 248, 256, 282]}}, "density_of_states": {"bin_width_cm-1": 20, "percent_of_modes": [0, 1, 2, 8, 12, 13, 11, 8, 7, 10, 9, 7, 9, 2, 1]}, "mean_frequency_cm-1": 156, "mean_frequency_by_element_cm-1": {"Hf": 108, "Zr": 165, "Ti": 205, "Pd": 128, "As": 181}, "debye_temperature_of_the_mean_frequency_K": 299, "widest_gap_cm-1": 16, "branch_groups": [{"branches": 32, "range_cm-1": [0, 257], "kinetic_energy_percent": {"Pd": 37, "As": 36}}, {"branches": 1, "range_cm-1": [273, 282], "kinetic_energy_percent": {"As": 50, "Ti": 44}}], "zero_point_energy_meV_per_atom": 29.0, "vibrational_free_energy_meV_per_atom": {"50 K": 28, "100 K": 24, "200 K": 4, "298 K": -27, "600 K": -166, "1000 K": -409}, "vibrational_entropy_J_per_K_mol_atoms": {"50 K": 3.6, "100 K": 12.0, "200 K": 25.8, "298 K": 35.0, "600 K": 51.9, "1000 K": 64.5}, "isochoric_heat_capacity_J_per_K_mol_atoms": {"50 K": 7.8, "100 K": 16.6, "200 K": 22.2, "298 K": 23.6, "600 K": 24.6, "1000 K": 24.8}, "isochoric_specific_heat_at_298_K_J_per_g_K": 0.249, "mean_on_site_force_constant_N_per_m": {"Hf": 137, "Zr": 157, "Ti": 126, "Pd": 119, "As": 161}, "rms_displacement_along_one_axis_at_298_K_Å": {"Hf": 0.072, "Zr": 0.069, "Ti": 0.076, "Pd": 0.084, "As": 0.075}, "rms_displacement_along_one_axis_at_0_K_Å": {"Hf": 0.031, "Zr": 0.036, "Ti": 0.044, "Pd": 0.038, "As": 0.038}, "rms_displacement_by_axis_at_298_K_Å": {"Hf": {"a": 0.075, "b": 0.072, "c": 0.067}, "Zr": {"a": 0.067, "b": 0.071, "c": 0.068}, "Ti": {"a": 0.072, "b": 0.08, "c": 0.077}, "Pd": {"a": 0.088, "b": 0.083, "c": 0.081}, "As": {"a": 0.078, "b": 0.073, "c": 0.075}}}, "ground_state": {"method": "r²SCAN", "program": "dft", "energy_above_hull_meV_per_atom": 6, "magnetic_order": "none"}, "notes_on_the_results": {"notes": ["The zone's boundary is listed only where a wave doubles the cell. The softest mode there has 52% of its kinetic energy on Pd, 28% on As and 11% on Zr, and moves the atoms mostly along b. Pd moves furthest.", "It's calculated as a metal, without LO–TO splitting, so if the real crystal has a gap, the top of each band of modes may be too low."]}, "run_times": {"this_property": ["r²SCAN single point, 179 runs: from 18 s (11 atoms, 384 k-points) to 5.6 min (22 atoms, 192 k-points) on 16 vCPUs, summing to 3.3 h.", "phonopy, phonon spectrum and thermal properties from given force constants (11 atoms): 2 s on 4 vCPUs (AMD EPYC).", "phonopy, phonon density of states from given force constants (11 atoms): 2 s on 4 vCPUs (AMD EPYC).", "phonopy, phonon dispersion from given force constants (11 atoms): 2 s on 4 vCPUs (AMD EPYC).", "Together these used 52 vCPU-hours."]}}